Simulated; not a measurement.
{"formula": "Ba3Th2PuN6", "space_group": "C2/m", "property": "plasma frequency and Fermi velocity", "method": {"name": "r²SCAN", "program": "The DFT code and BoltzTraP2 26.3.1", "known_error": "In our tests on 28 metals, its plasma frequencies missed the measured ones by 13% in the median and were mostly too high, most of all in the magnets Fe and FeSn, at 1.7 and 2.6 times the measured."}, "notes": ["In reality an actinide's 5f bands are much changed by spin–orbit coupling and by correlation, which are left out, so these figures are only a rough guide wherever those bands reach the Fermi level.", "These are the figures of the magnetic order that is given, and can change much with that order.", "The remaining notes are on the crystal's structure and ground state.", "A partly filled 5f shell has several states in r²SCAN, and a calculation can end in one that is up to 0.1 eV per atom above the lowest, with another gap and another ranking of the magnetic orders. In our tests, r²SCAN's volumes for metals with moments on plutonium ran from 6% too small to 10% too large.", "The ground state's moments on plutonium are the spins alone, without the orbital moments that spin–orbit coupling brings. The real moments on plutonium, and their order, may be quite different, and in many such metals they vanish.", "DFT can miss strong correlation in the 5f bands of plutonium, so the real states at the Fermi level may be quite different.", "r²SCAN can give a metal moments that are too large, or that the real one lacks, and can choose the wrong order."], "caution": "Some of these results are doubtful; see the notes after them.", "values": {"plasma_frequency_eV": null, "rms_fermi_velocity_1e5_m_per_s": null, "resistivity_times_mean_free_path_1e-16_ohm_m2": null, "spin_polarisation_of_current_percent": null}, "structure": {"cell": {"a": 6.462, "b": 11.187, "c": 6.752, "beta": 108.54}, "sites": [["Ba", "2a", 0, 0, 0], ["Ba", "4g", 0, 0.337, 0], ["Th", "4h", 0, 0.1669, 0.5], ["Pu", "2d", 0, 0.5, 0.5], ["N", "4i", 0.2389, 0, 0.6925], ["N", "8j", 0.225, 0.3385, 0.691]], "relaxed_in": "r²SCAN", "starting_structure": "a calculated one from the Alexandria database"}, "ground_state": {"method": "r²SCAN", "program": "dft", "energy_above_hull_meV_per_atom": 47, "magnetic_order": "ferromagnetic", "kind_of_order_is_decided_in_this_method": false}, "notes_on_the_results": {"notes": ["BoltzTraP2 interpolated the bands from 5482 irreducible k-points. The sums over the Fermi surface are at 300 K, without spin–orbit coupling. The plasma frequency is Drude's, unscreened. All electrons are taken to have one mean free path λ, which isn't calculated. Correlations that make electrons heavier are left out. The figures below failed a check, so they are only a guide, and aren't given as values.", "The plasma frequency is 0.26 eV at 9° from the normal to the ab plane and 0.18 across that direction, with a root mean square of 0.21. The root-mean-square velocity is 2.07 × 10⁵ m/s.", "The resistivity times λ is 1700 × 10⁻¹⁶ Ω m² at 9° from c and 3600 across that direction, with a harmonic mean of 2600. A product of over 999 isn't given as a value, since it is only rough, and the k-mesh's noise can make it far too low.", "The mean plasma frequency is 0.20 eV for the majority spin and 0.03 eV for the minority spin, which add in squares. In these sums the two spins have 0.01 and 0.00 states per eV and atom. With one relaxation time, the current's spin polarisation is 95%, in favour of the majority spin.", "With under 0.02 states per eV and atom at the Fermi level the sums are unsure, since the k-meshes may miss or misjudge such small pockets of carriers. The valence and conduction bands overlap by next to nothing, if at all, so the number of carriers depends strongly on the temperature.", "A plasma frequency under 0.2 eV may be mostly the k-mesh's noise.", "The remaining notes are on the crystal's structure and ground state.", "The magnetic order is undecided, since the lowest states are too close to rank with confidence.", "The gap depends on the order: in r²SCAN and on the same k-points, another state, with opposed spins and no net moment, has a gap of 0.26 eV.", "The ground state's bands, in r²SCAN, touch or overlap only slightly, and that functional can close a real gap.", "Spin–orbit coupling takes the ground state's density of states at the Fermi level from 0.01 to 0.04 per eV per atom."]}, "run_times": {"this_property": ["r²SCAN single point with band energies, 17 runs (12 atoms, 8×8×8 k-mesh, spin-polarised): from 2.2 min (bands at 320 k-points) to 7.6 min (bands at 783 k-points) on 16 vCPUs (Intel Xeon), summing to 57 min.", "BoltzTraP2, band interpolation and Boltzmann transport, 4 runs (12 atoms, 8 bands): from 3 s (100 irreducible k-points) to 14 s (1,880 irreducible k-points) on 4 vCPUs (Intel Xeon), summing to 24 s.", "BoltzTraP2, band interpolation and Boltzmann transport (12 atoms, 9 bands, 5,482 irreducible k-points): 77 s on 32 vCPUs (AMD EPYC).", "Together these used 16 vCPU-hours."]}}